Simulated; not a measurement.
{"material": "amorphous Si₅₆H₃₁N₁₃ at 2.288 g/cm³", "family": "covalent amorphous films", "design": {"base": "Si", "second": "H", "second_percent": 31, "third": "N", "third_percent": 13, "fourth": null, "fourth_percent": 0, "packing": 100}, "nominal_atomic_percent": {"H": 31.0, "N": 13.0, "Si": 56.0}, "method": "One cell of this glass, which learned potentials quenched from the melt and DFT then relaxed. One cell's values scatter about the glass's. Springs hindered gas molecules from forming while it was hot, and where there is Si they also hinder any O from bonding to C or H. The density is an input. So fast a quench leaves far more dangling bonds than a real film has, and the composition may really crystallise or unmix. VASP then calculated the cells in r²SCAN+rVV10 at one k-point, without spin. A cell counts as relaxed if no force is over 0.15 eV/Å. A learned potential proposes how the ions follow a strain or a field, and directions in which it slides are pinned. That can leave one cell's modulus a fifth too high. The moduli are Voigt's averages, an upper bound. Neighbours are counted within 0.4 Å of the sum of their covalent radii but not across four-membered rings, and their means are over the atoms other than hydrogen. The mean bond length averages each kind of bond's median, and leaves out bonds to hydrogen. The formation energy is from the elements' crystals and molecules, whose runs had their own cutoff and k-meshes, with no correction. The electrons' responses are plain r²SCAN's. The spectrum is of independent electrons on a finer mesh, with the empty bands raised by HSE06's shift. The index is at 633 nm, from ε∞ in a finite field, with that spectrum's dispersion. A defect's absorption can pull a cell's index below √ε∞.", "check_against_measurements": {"summary": "Against measurements on deposited films, at their measured densities, this method's mean error, and its root-mean-square error in a change, were: Young's modulus 15% high and 31% (9 cases, and 4 with no value); index 31% high and 76% (10 cases, and 7 with no value); dielectric constant κ 4% low and 23% (13 cases, and 1 with no value). Over amorphous materials of all sorts, they were 1% high and 2% for 50 bond lengths, and 1% high and 13% for 53 coordination numbers. The index did no better than predicting no change. No formation energy or thermal conductivity was compared.", "properties": {"Young's modulus": {"bar": "missed, with an error in a change of 31%, against a bar of 22% and 143% for predicting no change", "least_change_taken_as_resolved": "37%"}, "dielectric constant κ": {"bar": "missed, with an error in a change of 23%, against a bar of 15% and 40% for predicting no change", "least_change_taken_as_resolved": "27%"}, "mean bond length": {"bar": "missed, with an error in a change of 2.7% among films, against a bar of 2% and 22% for predicting no change", "least_change_taken_as_resolved": "4%"}, "mean coordination number": {"bar": "missed, with an error in a change of 13% (15% among films), against a bar of 10% and 69% for predicting no change", "least_change_taken_as_resolved": "17%"}}, "failed": {"refractive index": "an error in a change of 76%, against a bar of 3.5% and 18% for predicting no change"}}, "atoms_in_the_cell": {"H": 39, "N": 17, "Si": 71}, "density_g_per_cm3": 2.288, "youngs_modulus_gpa": 92.179, "mean_coordination": 3.841, "mean_bond_length_angstrom": 2.124, "formation_energy_ev_per_atom": -0.086, "pressure_gpa": 5.345, "bulk_modulus_gpa": 71.066, "shear_modulus_gpa": 35.9, "hse06_gap_between_levels_at_gamma_ev": 0.939, "failures": ["It gave no response to a field. Its ε∞ was very uneven or far too large, as a level in the gap can make it, and is left out."], "structure_from_the_learned_potential": {"cubic_cell_side_angstrom": 11.813, "positions_angstrom": {"H": [[5.964, 9.347, 0.058], [11.492, 2.561, 11.124], [10.609, 9.182, 0.427], [7.892, 1.95, 3.762], [2.856, 4.993, 0.364], [7.534, 10.295, 1.158], [2.121, 8.259, 11.227], [8.717, 4.772, 2.799], [2.173, 0.797, 2.046], [0.262, 9.163, 10.135], [10.563, 9.274, 2.809], [8.041, 7.95, 11.781], [2.816, 10.339, 3.83], [2.229, 5.342, 2.475], [0.872, 5.478, 7.083], [11.355, 7.072, 0.434], [4.115, 2.337, 4.303], [5.662, 4.613, 0.32], [4.018, 8.334, 5.622], [4.298, 9.784, 10.685], [9.42, 8.348, 9.907], [5.494, 6.388, 4.931], [11.286, 11.189, 10.693], [5.135, 2.226, 11.679], [3.144, 3.707, 2.645], [1.163, 6.38, 10.864], [11.596, 7.758, 6.061], [2.147, 2.83, 1.052], [4.864, 5.976, 1.95], [6.233, 7.336, 1.128], [1.224, 0.985, 11.677], [4.831, 1.876, 2.165], [7.83, 5.79, 0.794], [6.561, 5.704, 3.126], [6.79, 3.502, 2.319], [5.61, 9.444, 2.407], [10.022, 6.123, 10.307], [0.845, 0.124, 4.926], [8.592, 7.376, 2.555]], "N": [[11.762, 11.243, 1.525], [1.767, 7.852, 4.395], [3.552, 0.353, 10.157], [0.183, 4.519, 0.757], [2.491, 10.611, 0.411], [5.185, 11.553, 0.645], [7.303, 1.578, 1.223], [1.046, 8.682, 1.794], [11.317, 2.122, 1.956], [3.853, 8.317, 1.31], [11.627, 6.339, 2.92], [7.621, 2.381, 10.43], [6.528, 11.665, 3.027], [9.754, 1.036, 0.134], [2.351, 6.313, 2.223], [9.32, 3.586, 0.516], [9.365, 0.13, 2.747]], "Si": [[5.686, 4.884, 10.666], [11.392, 9.562, 1.625], [10.691, 5.773, 9.022], [0.949, 8.606, 5.685], [3.911, 6.989, 2.415], [3.385, 5.168, 5.472], [8.039, 10.882, 10.269], [3.105, 6.84, 8.574], [8.064, 8.612, 10.454], [5.666, 9.919, 7.757], [4.265, 1.372, 7.119], [8.025, 0.963, 7.486], [9.706, 3.741, 8.379], [1.17, 7.349, 2.877], [2.358, 8.927, 0.703], [4.062, 3.737, 3.808], [6.196, 10.584, 1.707], [0.993, 1.841, 8.634], [3.442, 7.363, 4.655], [2.344, 8.797, 7.538], [1.171, 5.85, 9.475], [7.876, 10.56, 8.001], [4.104, 3.644, 9.465], [6.404, 8.022, 8.908], [9.737, 6.978, 7.306], [5.238, 8.071, 0.313], [4.69, 1.413, 9.352], [6.963, 1.017, 9.572], [3.361, 11.44, 4.687], [5.582, 1.401, 0.992], [11.176, 10.936, 7.614], [10.541, 0.624, 1.617], [9.768, 5.8, 5.282], [8.614, 7.43, 4.045], [3.938, 11.036, 11.389], [6.251, 4.304, 3.418], [6.279, 1.384, 5.987], [8.985, 5.063, 1.358], [7.819, 0.913, 2.727], [4.819, 6.971, 10.163], [1.206, 4.602, 5.919], [1.472, 0.051, 0.978], [10.256, 1.901, 5.2], [4.257, 5.044, 7.585], [1.788, 1.428, 4.597], [6.853, 3.542, 5.506], [6.311, 9.561, 5.56], [6.514, 4.594, 7.524], [8.611, 9.589, 5.068], [9.75, 11.509, 4.413], [3.531, 10.857, 7.077], [9.052, 3.726, 6.059], [2.185, 2.452, 6.625], [1.771, 4.012, 0.244], [10.286, 1.235, 8.409], [11.46, 2.817, 6.936], [11.716, 2.675, 3.546], [8.43, 2.188, 0.097], [2.299, 11.735, 9.006], [7.434, 6.691, 7.328], [10.997, 3.127, 0.569], [6.633, 7.32, 5.213], [11.133, 5.907, 1.302], [9.599, 9.285, 7.131], [11.73, 10.722, 5.381], [1.834, 3.641, 9.822], [5.673, 11.52, 4.499], [7.556, 3.912, 9.556], [10.04, 0.149, 10.485], [11.574, 5.026, 4.099], [0.916, 9.876, 9.009]]}}, "structure_relaxed_by_dft": {"cubic_cell_side_angstrom": 11.813, "positions_angstrom": {"H": [[5.99, 9.34, 0.027], [11.461, 2.556, 11.051], [10.435, 9.135, 0.721], [7.801, 1.945, 3.79], [2.859, 5.013, 0.384], [7.528, 10.272, 1.147], [2.094, 8.27, 11.164], [8.798, 4.741, 2.828], [2.169, 0.836, 1.98], [0.185, 9.081, 10.088], [10.773, 9.319, 3.081], [8.043, 7.805, 11.747], [2.87, 10.249, 3.552], [2.292, 5.323, 2.512], [0.826, 5.253, 7.103], [11.364, 7.069, 0.411], [4.143, 2.365, 4.29], [5.778, 4.614, 0.311], [4.056, 8.429, 5.556], [4.31, 9.78, 10.683], [9.435, 8.434, 9.914], [5.554, 6.493, 4.869], [11.104, 10.94, 10.766], [5.112, 2.229, 11.679], [3.109, 3.724, 2.671], [1.177, 6.401, 10.891], [11.409, 8.14, 5.702], [2.167, 2.858, 1.166], [4.927, 6.011, 2.01], [6.232, 7.326, 1.075], [1.148, 0.951, 11.615], [4.835, 1.863, 2.19], [7.843, 5.773, 0.863], [6.638, 5.715, 3.134], [6.871, 3.518, 2.277], [5.567, 9.41, 2.391], [10.07, 6.278, 10.297], [0.806, 0.569, 5.87], [8.634, 7.503, 2.507]], "N": [[11.759, 11.234, 1.533], [1.787, 7.868, 4.375], [3.502, 0.366, 10.166], [0.179, 4.494, 0.731], [2.475, 10.605, 0.395], [5.165, 11.542, 0.648], [7.289, 1.543, 1.221], [1.055, 8.652, 1.767], [11.309, 2.117, 1.94], [3.842, 8.287, 1.239], [11.666, 6.3, 2.892], [7.617, 2.334, 10.417], [6.501, 11.629, 3.021], [9.747, 1.001, 0.13], [2.398, 6.295, 2.255], [9.307, 3.558, 0.511], [9.379, 0.208, 2.809]], "Si": [[5.792, 4.886, 10.657], [11.405, 9.564, 1.762], [10.744, 5.938, 9.009], [0.969, 8.719, 5.608], [3.939, 7.016, 2.401], [3.454, 5.246, 5.433], [7.88, 10.805, 10.419], [3.094, 6.803, 8.566], [8.052, 8.544, 10.454], [5.546, 9.848, 7.778], [4.31, 1.286, 7.042], [7.876, 0.857, 7.517], [9.614, 4.056, 8.275], [1.194, 7.33, 2.863], [2.342, 8.915, 0.652], [4.098, 3.758, 3.772], [6.178, 10.554, 1.693], [1.309, 1.974, 8.448], [3.48, 7.433, 4.622], [2.319, 8.753, 7.517], [1.21, 5.818, 9.52], [7.729, 10.48, 8.14], [4.195, 3.635, 9.484], [6.404, 7.972, 8.868], [9.769, 7.047, 7.256], [5.244, 8.071, 0.254], [4.654, 1.383, 9.312], [6.891, 0.95, 9.614], [3.241, 11.25, 4.61], [5.56, 1.39, 0.995], [11.206, 10.757, 7.511], [10.533, 0.615, 1.622], [9.831, 5.913, 5.209], [8.668, 7.586, 3.999], [3.922, 11.04, 11.374], [6.278, 4.311, 3.362], [6.305, 1.376, 5.922], [9.01, 5.03, 1.375], [7.784, 0.902, 2.749], [4.825, 6.928, 10.136], [1.332, 4.586, 5.86], [1.451, 0.053, 0.942], [10.349, 2.068, 5.335], [4.252, 5.033, 7.573], [1.634, 1.176, 4.587], [6.834, 3.554, 5.473], [6.337, 9.627, 5.596], [6.496, 4.597, 7.492], [8.649, 9.736, 5.053], [9.851, 11.671, 4.492], [3.416, 10.861, 7.076], [9.016, 3.872, 5.968], [2.364, 2.474, 6.443], [1.795, 3.995, 0.29], [10.037, 0.751, 8.348], [11.147, 2.51, 7.508], [11.785, 2.669, 3.518], [8.419, 2.152, 0.095], [2.221, 11.726, 9.028], [7.47, 6.677, 7.297], [10.99, 3.101, 0.526], [6.693, 7.405, 5.186], [11.151, 5.896, 1.273], [9.473, 9.302, 7.143], [0.163, 10.949, 5.269], [1.933, 3.64, 9.882], [5.59, 11.514, 4.477], [7.582, 3.831, 9.485], [9.921, 11.795, 10.541], [11.633, 4.992, 4.092], [0.91, 9.822, 9.018]]}}, "run_times": ["melt and quenches on learned NEPs in LAMMPS, and an anneal on PET-MAD-S 1.6, 6 runs (127 to 128 atoms): 4,042 to 6,439 s each on 4 vCPUs (AMD EPYC, Intel Xeon).", "r²SCAN+rVV10 relaxation in VASP, 6 runs (127 to 128 atoms): 696 to 1,793 s each on 16 vCPUs (AMD EPYC, Intel Xeon).", "r²SCAN response to a field in VASP, 3 runs (127 to 128 atoms): 939 to 2,544 s each on 16 vCPUs (AMD EPYC, Intel Xeon).", "r²SCAN+rVV10 force constants in VASP, 3 runs (127 to 128 atoms): 529 to 1,428 s each on 16 vCPUs (AMD EPYC, Intel Xeon).", "r²SCAN+rVV10 elastic constants in VASP, 6 runs (127 to 128 atoms): 865 to 1,863 s each on 16 vCPUs (AMD EPYC, Intel Xeon).", "HSE06 levels in VASP, 4 runs (127 to 128 atoms): 108 to 167 s each on 16 vCPUs (AMD EPYC, Intel Xeon).", "r²SCAN optical spectrum in VASP, 4 runs (127 to 128 atoms): 524 to 692 s each on 16 vCPUs (AMD EPYC, Intel Xeon).", "r²SCAN response to a field in VASP, with no result: 102 s on 16 vCPUs (AMD EPYC)."]}